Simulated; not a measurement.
{"formula": "CuSeO3", "space_group": "Pbca", "property": "electric field gradients and quadrupole couplings", "method": {"name": "r²SCAN+U (U = 3 eV on Cu)", "program": "dft", "known_error": "In our tests on 74 crystals, none a known magnet or with a U, 83 quadrupole couplings lay typically 10% from the measured ones, but small ones can be far off, and in four salts with nearly degenerate d orbitals Fe's Mössbauer splittings were mostly 1.6 to 3 times too large."}, "notes": ["The gradients are for atoms at rest. Vzz is the tensor's principal value of largest size. A coupling is the size of eQVzz/h, for the isotope's tabulated quadrupole moment Q (Stone, IAEA, INDC(NDS)-0833, 2021). A site's number counts its element's sites in the structure's order.", "The gradients are those of the magnetic state, whose order, uneven filling of the orbitals or slight distortion can give a site a gradient or an asymmetry that the structure's symmetry forbids. Where it makes a site's atoms differ, the largest is given. An NQR line leaves out the hyperfine field of that order, which would split it.", "The remaining notes are on the crystal's structure and ground state.", "In our tests on ten oxides and oxychlorides of divalent Cu, the gap in r²SCAN with a U missed measured ones by 0.4 eV on average, and was from 1.0 too narrow to 0.4 too wide.", "r²SCAN+U can choose the wrong magnetic order, or give one to a crystal that really has none."], "caution": "Some of these results are doubtful; see the notes after them.", "values": {"sites": {"Cu": {"Vzz_1e21_V_per_m2": -18.3, "asymmetry": 0.49, "Vzz_axis": "at 73° to its shortest bond (to O)", "isotope": "63Cu", "quadrupole_coupling_size_MHz": 97.4, "highest_NQR_line_MHz": 50.6}, "Se": {"Vzz_1e21_V_per_m2": -35.8, "asymmetry": 0.17}, "O1": {"Vzz_1e21_V_per_m2": 12.5, "asymmetry": 0.83, "isotope": "17O", "quadrupole_coupling_size_MHz": 7.75, "highest_NQR_line_MHz": 2.11}, "O2": {"Vzz_1e21_V_per_m2": 13.3, "asymmetry": 0.7, "isotope": "17O", "quadrupole_coupling_size_MHz": 8.21, "highest_NQR_line_MHz": 2.28}, "O3": {"Vzz_1e21_V_per_m2": 14.2, "asymmetry": 0.45, "isotope": "17O", "quadrupole_coupling_size_MHz": 8.8, "highest_NQR_line_MHz": 2.54}}}, "structure": {"cell": {"a": 5.962, "b": 12.259, "c": 7.053}, "sites": [["Cu", "8c", 0.1501, 0.0929, 0.078], ["Se", "8c", 0.1098, 0.1455, 0.5511], ["O", "8c", 0.0273, 0.5915, 0.1439], ["O", "8c", 0.1452, 0.5692, 0.5415], ["O", "8c", 0.2034, 0.2357, 0.9592]], "relaxed_in": "r²SCAN+U (U = 3 eV on Cu)", "starting_structure": "a calculated one from the Materials Project"}, "ground_state": {"method": "r²SCAN+U", "program": "dft", "energy_above_hull_meV_per_atom": 0, "magnetic_order": "antiferromagnetic"}, "notes_on_the_results": {"notes": ["By Löwdin's projections, Cu's d orbitals hold 9.25 electrons, and dxy + dx²−y² − (dxz + dyz)/2 − dz² is −0.66, with z along the axis of Vzz. These counts move charge from anions to cations, so they compare only between sites with like neighbours, and to about 0.03 electron. A positive imbalance makes Vzz more positive, but uneven p orbitals, which aren't counted, often outweigh it.", "Where the asymmetry is near 1, Vzz's sign and axis say little.", "The remaining notes are on the crystal's structure and ground state.", "The electrons with a U may settle in several states, and this is the lowest that a search found in this cell."]}, "run_times": {"this_property": ["r²SCAN+U single point with electric field gradients (40 atoms, 80 k-points, spin-polarised): 2.4 min on 16 vCPUs (AMD EPYC).", "r²SCAN+U single point (40 atoms, 80 k-points, spin-polarised): 2.8 min on 16 vCPUs (AMD EPYC).", "Together these used 83 vCPU-minutes."]}}